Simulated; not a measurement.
{"formula": "SeI2Cl6", "space_group": "C2/c", "property": "Bader charges", "method": {"name": "r²SCAN+rVV10, with Bader's analysis of the density", "program": "our DFT code", "known_error": "In our tests on over 100 crystals, our DFT code's and VASP's mean charges of an element differed by 0.01 e in the median, and by about 0.3 e at most, in perchlorates, where our DFT code's match a calculation with all the electrons."}, "notes": ["Sites are numbered by element in the order of the structure's list, and are given only where an element's atoms differ by 0.05 e or more.", "A Bader charge is not an oxidation state: in a salt it's usually smaller, and in an alloy it also counts how the atoms share the space.", "Our own script averages the atoms' charges, and gives any maximum of the density on a bond between two like atoms of a non-metal or metalloid to those atoms.", "The values leave out spin–orbit coupling.", "The remaining notes are on the crystal's structure and ground state.", "The gap of a halide in r²SCAN+rVV10 is typically 25 to 35% too narrow, by our tests.", "With spin–orbit coupling a gap in r²SCAN+rVV10 is usually too narrow, so it needn't be nearer the real one than the gap without."], "values": {"mean_charges_e": {"Se": 1.29, "I": 0.4, "Cl": -0.35}, "charges_of_unlike_sites_e": {"Cl1": -0.25, "Cl2": -0.44, "Cl3": -0.35}, "mean_basin_volumes_Å3": {"Se": 16.4, "I": 39.4, "Cl": 30.4}}, "structure": {"cell": {"a": 14.322, "b": 11.234, "c": 7.798, "beta": 114.7}, "sites": [["Se", "4e", 0, 0.0886, 0.25], ["I", "8f", 0.1461, 0.4999, 0.0199], ["Cl", "8f", 0.0988, 0.2166, 0.1994], ["Cl", "8f", 0.1145, 0.0796, 0.58], ["Cl", "8f", 0.1449, 0.3518, 0.7771]], "relaxed_in": "r²SCAN+rVV10", "starting_structure": "a calculated one from the Alexandria database"}, "ground_state": {"method": "r²SCAN+rVV10", "program": "our DFT code", "energy_above_hull_meV_per_atom": 63, "magnetic_order": "none"}, "notes_on_the_results": {"notes": ["The basins leave out 3% of the cell, where the density is under 0.001 electrons per bohr³."]}, "run_times": {"this_property": ["Our DFT code, r²SCAN+rVV10 single point with Bader charges (18 atoms, 75 k-points): 20 s on 16 vCPUs (Intel Xeon)."]}}